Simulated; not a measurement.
{"formula": "Sr3Pd4Bi2", "space_group": "C2/m", "property": "electric field gradients and quadrupole couplings", "method": {"name": "r²SCAN+rVV10", "program": "our DFT code", "known_error": "In our tests on 74 crystals, 83 quadrupole couplings of various elements lay typically 10% from the measured ones, and within 25% four times in five, though small ones can be far off."}, "notes": ["The gradients are for atoms at rest. Vzz is the tensor's principal value of largest size. A coupling is the size of eQVzz/h, for the isotope's tabulated quadrupole moment Q (Stone, IAEA, INDC(NDS)-0833, 2021, and for Bi arXiv:2503.19488). A site's number counts its element's sites in the structure's order. The gradients are calculated with harder PAW data than usual, which can change the gradients at elements other than Bi by about a tenth.", "Spin–orbit coupling is left out, which can move the gradients at and beside Bi. In our tests it moved some heavy elements' by next to nothing, and Bi's in Bi₂Se₃ by over half."], "caution": "Some of these results are doubtful; see the notes after them.", "structure": {"cell": {"a": 10.851, "b": 4.71, "c": 9.059, "beta": 96.72}, "sites": [["Sr", "2a", 0, 0, 0], ["Sr", "4i", 0.3705, 0, 0.6158], ["Pd", "4i", 0.0795, 0, 0.6273], ["Pd", "4i", 0.2592, 0, 0.9137], ["Bi", "4i", 0.33, 0, 0.2194]], "relaxed_in": "r²SCAN+rVV10", "starting_structure": "a calculated one from the Alexandria database"}, "values": {"sites": {"Sr1": {"Vzz_1e21_V_per_m2": -6.51, "asymmetry": 0.47, "isotope": "87Sr", "quadrupole_coupling_size_MHz": 48.0, "highest_NQR_line_MHz": 7.86}, "Sr2": {"Vzz_1e21_V_per_m2": 4.15, "asymmetry": 0.77, "isotope": "87Sr", "quadrupole_coupling_size_MHz": 30.6, "highest_NQR_line_MHz": 4.85}, "Pd1": {"Vzz_1e21_V_per_m2": 11.3, "asymmetry": 0.74, "isotope": "105Pd", "quadrupole_coupling_size_MHz": 180, "highest_NQR_line_MHz": 49.7}, "Pd2": {"Vzz_1e21_V_per_m2": 11.1, "asymmetry": 0.43, "isotope": "105Pd", "quadrupole_coupling_size_MHz": 178, "highest_NQR_line_MHz": 51.6}, "Bi": {"Vzz_1e21_V_per_m2": -28.7, "asymmetry": 0.1, "Vzz_axis": "at 83° to its shortest bond (to Pd)", "isotope": "209Bi", "quadrupole_coupling_size_MHz": 292, "highest_NQR_line_MHz": 48.7}}}, "ground_state": {"method": "r²SCAN+rVV10", "program": "our DFT code", "energy_above_hull_meV_per_atom": 60, "magnetic_order": "none"}, "notes_on_the_results": {"notes": ["By Löwdin's projections, Bi's p orbital along the axis of Vzz holds 1.34 electrons, and the two across it 1.13 each on average. These counts move charge from anions to cations, so they compare only between sites with like neighbours, and to about 0.03 electron. In our tests such counts followed large changes of a gradient, but not always those of about 10%.", "The gradient at Pd1 and Pd2 is what is left of large parts that cancel. In our repeats of gradients over 0.3 × 10²¹ V/m² that passed our other checks, our DFT code's and VASP's sizes differed by over a quarter at 3 of 36 sites of Pd and 12 of 55 of Pt.", "At Sr1, Sr2, Pd1 and Pd2, a coarser mesh of k-points may change the gradient by up to a quarter, or by 0.04 × 10²¹ V/m² where it is small."]}, "run_times": {"this_property": ["Our DFT code, r²SCAN+rVV10 single point with electric field gradients, 2 runs (9 atoms, 800 eV cutoff): 61 s (784 k-points) and 2.0 min (1,920 k-points) on 16 vCPUs (AMD EPYC).", "Our DFT code, r²SCAN+rVV10 single point (9 atoms, 432 k-points): 20 s on 16 vCPUs (AMD EPYC).", "Together these used 53 vCPU-minutes."]}}